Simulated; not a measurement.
{"formula": "Mg5Zn2In4", "space_group": "Pbam", "property": "orbital make-up of the electronic states", "method": {"name": "r²SCAN, with Löwdin's projections of the states", "program": "our DFT code", "known_error": "In our tests on 61 crystals, our DFT code and VASP agreed within 0.05 eV on a centre and 1 point on a share nine times in ten, but another choice of orbitals often changes a share by 10 to 60% of itself, and typically moves a centre by 0.1 eV, or by 0.3 for an early metal's d and 0.7 for a metal's p."}, "notes": ["Our DFT code projects the states on free atoms' orbitals, made orthogonal by Löwdin's method, and our own script averages over energy, so counts and shares are approximate.", "A shell's centre is the mean energy of the middle 80% of its filled states, over all its element's atoms, and its marks are the means around their 10% and 90% points. Its count includes its share of the bonds, so a formally empty shell has one too.", "In our tests against measurement (in arXiv:1505.05245 and arXiv:2007.11150), r²SCAN put the d states of Zn and Cd 1.6 to 3.2 eV too high.", "Energies are from the Fermi level, and states are counted down to −17 eV. A shell may have gaps between its marks, so its centre is a mean and needn't be a level. Weight in a distant band can pull a mark far out, and the centre too.", "Densities of states are of both spins, and are converged to about 5%, except beside narrow peaks and in dips. Those at the Fermi level are averaged over about 0.1 eV, so beside a steep edge they take in its tail.", "These states are calculated without spin–orbit coupling, which would split In 5p."], "caution": "Some of these results are doubtful; see the notes after them.", "values": {"filled_shells": {"Zn 3d": {"electrons_per_atom": 10.0, "centre_eV": -7.81, "lower_mark_eV": -7.9, "upper_mark_eV": -7.7}, "In 5s": {"electrons_per_atom": 1.5, "centre_eV": -5.5, "lower_mark_eV": -8.5, "upper_mark_eV": -1.5}, "In 5p": {"electrons_per_atom": 2.9, "centre_eV": -3.08, "lower_mark_eV": -6.8, "upper_mark_eV": -0.7}}, "states_at_the_fermi_level_per_eV_per_atom": 0.36, "mean_states_per_eV_per_atom_in_ranges_from_the_fermi_level": {"−1.5 to 0 eV": 0.34, "−0.3 to 0 eV": 0.32, "0 to 0.3 eV": 0.35, "0 to 1.5 eV": 0.36}, "shares_at_the_fermi_level_percent": {"In 5p": 45, "In 5s": 11, "the rest": 43}, "states_at_the_fermi_level_per_eV_per_atom_of_its_element": {"Zn 3d": 0.007, "In 5s": 0.11, "In 5p": 0.44}}, "structure": {"cell": {"a": 8.198, "b": 17.15, "c": 3.305}, "sites": [["Mg", "2a", 0, 0, 0], ["Mg", "4g", 0.1308, 0.4214, 0], ["Mg", "4g", 0.2249, 0.226, 0], ["Zn", "4h", 0.0044, 0.3049, 0.5], ["In", "4h", 0.0763, 0.8525, 0.5], ["In", "4h", 0.209, 0.5693, 0.5]], "relaxed_in": "r²SCAN", "starting_structure": "a calculated one from the Alexandria database"}, "ground_state": {"method": "r²SCAN", "program": "our DFT code", "energy_above_hull_meV_per_atom": 45, "magnetic_order": "none"}, "notes_on_the_results": {"notes": ["Within 1.5 eV of the Fermi level the density of states, per eV and atom and averaged over about 0.1 eV, is highest (0.40) at the upper end of that range. Within 1.5 eV of the Fermi level it is lowest (0.30) at −0.25 eV.", "The rest of the states lies in shells that aren't named, such as most elements' outer s, or in no orbital, as between the atoms. At the Fermi level it is so large that the named shells are a poor description. Most metals' empty p shells aren't projected on, so their neighbours' counts and shares take in part of that weight."]}, "run_times": {"this_property": ["Our DFT code, r²SCAN single point with density of states (22 atoms, 165 k-points, 640-point k-mesh for the density of states): 2.2 min on 16 vCPUs (Intel Xeon)."]}}